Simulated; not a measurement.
{"formula": "C26H22Cu3N8O10", "space_group": "P-1", "property": "relaxed structure and formation energy", "method": {"name": "r²SCAN+rVV10", "program": "dft", "known_error": "On molecular and organic crystals with hydrogen in our tests, none with a Hubbard U, it put 14 formation energies 0.1 eV per atom below their measured enthalpies, and made volumes 5% too small, on average. Its competing phases and elements may have used one too. Put on one zero, their energies agreed within 0.13 meV per atom in nine of ten, but about one magnetic run in fifty ended in another state."}, "notes": ["The hull is built from a list of measured and predicted phases of these elements, in the same method. Most of those were relaxed by a learned potential and then loosely by DFT, which in a few left the potential's cell as it was.", "In our tests the cohesive energies of 22 transition metals missed by 0.4 eV per atom on average, and a compound carries its elements' errors in proportion.", "The formation energy leaves out zero-point energy, which matters with so much hydrogen.", "An organic compound can lie far above the hull and still keep, since its bonds change only over high barriers.", "The groups are judged by their atoms' distances, and leave out bonds to metals.", "A label such as Cu1 counts that element's sites, in the structure's order.", "The formation energy is relative to fcc Cu, graphite, O₂ molecules, N₂ molecules and H₂ molecules.", "Our list of phases has no other structure of this formula, so none was compared.", "r²SCAN binds monovalent Cu in oxides too weakly against divalent Cu and the metal, by about 0.1 eV for each Cu atom in our test against measurement. So it makes Cu₂O unstable against CuO and Cu, though the real one is stable.", "Without a U, the gap in r²SCAN+rVV10 of a compound with moments on an open d shell can be several times too narrow.", "r²SCAN+rVV10 can choose the wrong magnetic order, or give one to a crystal that really has none."], "caution": "Some of these results are doubtful; see the notes after them.", "values": {"formation_energy_eV_per_atom": -0.285, "energy_above_hull_meV_per_atom": 229, "cohesive_energy_eV_per_atom": 5.08, "band_gap_eV": 1.27, "gap_is_direct": true, "least_direct_gap_eV": 1.27, "density_g_per_cm3": 2.0, "volume_Å3_per_atom": 9.62, "magnetic_order": "ferromagnetic", "kind_of_order_is_decided_in_this_method": false, "net_moment_μB_per_formula_unit": 1.0, "covalent_groups_of_non_metals_per_formula_unit": {"C4H4N2": 3, "C7H3NO4": 2, "H2O": 2}, "dimensions_of_bonding": 3, "is_polar": false, "nearest_neighbours_Å": {"O–H": 0.97, "C–H": 1.08, "C–O": 1.24, "C–N": 1.33, "C–C": 1.38, "Cu–N": 1.92}, "neighbours": {"Cu1": "2 N at 1.95 Å and 4 O (2 at 1.95 and 2 at 2.63 Å) [CuN₂O₂ square, angles 84 to 96°]", "Cu2": "3 N (1 at 1.92, 1 at 1.96 and 1 at 1.98 Å) and 1 O at 2.11 Å [CuN₃O tetrahedron, angles 96 to 122°]", "C1, C2, C3, C4, C6, C8 and C13": "1 H at 1.08 Å, 1 N at 1.33 to 1.35 Å and 1 C at 1.38 to 1.39 Å (N–C–C 121 to 122°)", "C5 and C7": "2 O at 1.24 to 1.28 Å (125 to 127° apart) and 1 C at 1.51 Å", "C9": "1 N at 1.34 Å and 2 C at 1.38 and 1.51 Å", "C10": "3 C (2 at 1.39 and 1 at 1.51 Å)", "C11 and C12": "1 H at 1.08 Å and 2 C at 1.38 to 1.39 Å (C–C–C 119°)", "O1": "1 C at 1.24 Å and 1 Cu at 2.63 Å (C–O–Cu 132°)", "O2 and O3": "1 C at 1.27 to 1.28 Å and 1 Cu at 1.95 to 2.11 Å (C–O–Cu 115 to 118°)", "O4": "2 H at 0.97 Å (108° apart)", "O5": "1 C at 1.24 Å", "N1, N2, N3 and N4": "2 C at 1.33 to 1.35 Å (116 to 120° apart) and 1 Cu at 1.92 to 1.98 Å", "H1, H2, H3, H4, H5, H6, H8, H10 and H11": "1 C at 1.08 Å", "H7 and H9": "1 O at 0.97 Å, facing 1 O at 1.87 to 1.95 Å (O–H···O 155 to 158°)"}, "shortest_distances_of_other_pairs_Å": {"Cu–C": 2.75}, "lowest_mixture_of_other_formulas": [{"formula": "NH4CH2O2N", "space_group": "Ibam", "share_of_atoms": 0.319, "formation_energy_eV_per_atom": -0.731, "structure_is_from": "the Materials Project"}, {"formula": "C", "share_of_atoms": 0.319}, {"formula": "NH4HCO3", "space_group": "Pccn", "share_of_atoms": 0.29, "formation_energy_eV_per_atom": -0.965, "structure_is_from": "the Materials Project"}, {"formula": "Cu", "share_of_atoms": 0.043}, {"formula": "N2", "space_group": "P4_2/mnm", "share_of_atoms": 0.029, "formation_energy_eV_per_atom": -0.047, "structure_is_from": "the Materials Project"}], "energy_above_that_mixture_meV_per_atom": 229}, "structure": {"cell": {"a": 7.758, "b": 9.611, "c": 10.198, "alpha": 107.8, "beta": 110.1, "gamma": 95.16}, "sites": [["Cu", "1a", 0, 0, 0], ["Cu", "2i", 0.1038, 0.7423, 0.3485], ["C", "2i", 0.0227, 0.3599, 0.4523], ["C", "2i", 0.0842, 0.4662, 0.4037], ["C", "2i", 0.1273, 0.4249, 0.9708], ["C", "2i", 0.168, 0.5301, 0.1103], ["C", "2i", 0.186, 0.0955, 0.7552], ["C", "2i", 0.2858, 0.8139, 0.0244], ["C", "2i", 0.3189, 0.2135, 0.1986], ["C", "2i", 0.3348, 0.0406, 0.4619], ["C", "2i", 0.3833, 0.0688, 0.1587], ["C", "2i", 0.3875, 0.0825, 0.82], ["C", "2i", 0.4309, 0.9415, 0.7854], ["C", "2i", 0.4672, 0.793, 0.0836], ["C", "2i", 0.502, 0.1451, 0.5278], ["O", "2i", 0.0656, 0.0106, 0.7665], ["O", "2i", 0.1421, 0.2026, 0.1322], ["O", "2i", 0.1565, 0.1928, 0.6936], ["O", "2i", 0.3751, 0.4906, 0.8073], ["O", "2i", 0.4332, 0.3302, 0.2908], ["N", "2i", 0.0411, 0.6062, 0.1409], ["N", "2i", 0.0612, 0.6075, 0.4499], ["N", "2i", 0.2449, 0.9484, 0.0642], ["N", "2i", 0.33, 0.8936, 0.4332], ["H", "2i", 0.0381, 0.2455, 0.4105], ["H", "2i", 0.1524, 0.4362, 0.3256], ["H", "2i", 0.1695, 0.7219, 0.9438], ["H", "2i", 0.2316, 0.3658, 0.948], ["H", "2i", 0.2002, 0.0713, 0.4283], ["H", "2i", 0.3056, 0.5533, 0.1984], ["H", "2i", 0.3089, 0.3883, 0.7436], ["H", "2i", 0.3235, 0.8408, 0.7128], ["H", "2i", 0.4163, 0.5381, 0.7485], ["H", "2i", 0.4914, 0.6805, 0.0519], ["H", "2i", 0.5024, 0.2625, 0.5467]], "relaxed_in": "r²SCAN+rVV10", "before_relaxation": {"source": "a measured one from the Crystallography Open Database", "space_group": "P-1", "cell": {"a": 7.785, "b": 9.848, "c": 10.559, "alpha": 107.14, "beta": 109.81, "gamma": 96.07}, "sites": [["Cu", "1a", 0, 0, 0], ["Cu", "2i", 0.0961, 0.7406, 0.3405], ["C", "2i", 0.024, 0.3657, 0.4592], ["C", "2i", 0.0779, 0.4662, 0.4057], ["C", "2i", 0.1245, 0.4258, 0.9741], ["C", "2i", 0.1617, 0.5228, 0.1082], ["C", "2i", 0.1901, 0.0965, 0.7588], ["C", "2i", 0.2849, 0.8171, 0.0254], ["C", "2i", 0.3191, 0.2055, 0.1961], ["C", "2i", 0.335, 0.0354, 0.462], ["C", "2i", 0.3818, 0.0638, 0.158], ["C", "2i", 0.3919, 0.0828, 0.822], ["C", "2i", 0.4345, 0.9463, 0.7857], ["C", "2i", 0.4653, 0.7977, 0.0828], ["C", "2i", 0.4996, 0.1396, 0.5295], ["O", "2i", 0.0683, 0.0096, 0.7649], ["O", "2i", 0.1448, 0.1955, 0.1284], ["O", "2i", 0.1646, 0.197, 0.7084], ["O", "2i", 0.3885, 0.4913, 0.8092], ["O", "2i", 0.4335, 0.3169, 0.2854], ["N", "2i", 0.039, 0.5993, 0.1371], ["N", "2i", 0.0533, 0.6025, 0.4443], ["N", "2i", 0.2437, 0.9476, 0.0642], ["N", "2i", 0.3313, 0.8932, 0.4309], ["H", "2i", 0.045, 0.273, 0.43], ["H", "2i", 0.129, 0.442, 0.341], ["H", "2i", 0.185, 0.741, 0.954], ["H", "2i", 0.213, 0.37, 0.957], ["H", "2i", 0.229, 0.059, 0.433], ["H", "2i", 0.282, 0.543, 0.19], ["H", "2i", 0.3162, 0.3827, 0.7489], ["H", "2i", 0.334, 0.861, 0.723], ["H", "2i", 0.4254, 0.5415, 0.7431], ["H", "2i", 0.482, 0.693, 0.048], ["H", "2i", 0.497, 0.238, 0.545]]}}, "measured": ["Measured at an unlisted temperature: a = 7.785 Å, b = 9.848 Å, c = 10.559 Å, α = 107.14°, β = 109.81° and γ = 96.07° (Mohapatra and Maji, Dalton transactions, 2010; COD 7024839). The relaxed volume is 6.3% smaller. In the measured cell, the relaxed fractional coordinates put every atom but H within 0.14 Å of its measured place, and every H within 0.29 Å. A measured place of H is often rough, above all where it was found with X-rays, which hardly see H and put it too near the atom that it is bonded to."], "notes_on_the_results": {"notes": ["DFT reaches this structure both by itself and after a learned potential has taken the relaxation's first steps. No distortion of lower symmetry was looked for, except any that an order of spins or orbitals brings, so the crystal may be unstable against one.", "Its volume ends 6% smaller than in the measured structure from which it began.", "The magnetic order is undecided, since the lowest states are too close to rank with confidence. The spins lie 7.8 Å or more apart and hardly couple, so they would be paramagnetic at all but the lowest temperatures.", "The band gap is direct, at the zone-boundary point k = (0.5, −0.5, 0). Both edges of the gap belong to the minority spin. The valence bands are as high at Γ, to within 0.01 eV. The conduction bands are as low at the zone-boundary point k = (0, 0.5, 0), to within 0.01 eV. Here k is in the reciprocal axes of the conventional cell."]}, "run_times": {"relaxation_and_ground_state": ["The learned potential PET-MAD, first guess at the structure, which DFT may not use (69 atoms): 67 s on 4 vCPUs (AMD EPYC).", "r²SCAN+rVV10 single point, 17 runs: from 12 s (69 atoms, 18 k-points, light settings) to 42 s (138 atoms, 12 k-points, spin-polarised, light settings) on 16 vCPUs (AMD EPYC), summing to 7.6 min.", "r²SCAN+rVV10 relaxation, 5 runs (spin-polarised): from 66 s (69 atoms, 12 k-points, 11 steps) to 3.0 min (138 atoms, 48 k-points, 2 steps) on 16 vCPUs (AMD EPYC), summing to 9.2 min.", "r²SCAN+rVV10 single point with band energies, 2 runs (69 atoms, 96 k-points, spin-polarised): 1.9 min (bands at 37 k-points) and 1.9 min (bands at 77 k-points) on 16 vCPUs (AMD EPYC).", "Together these used 5.6 vCPU-hours."]}}